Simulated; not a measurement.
{"formula": "SrPdRuO6", "space_group": "P312", "property": "Mössbauer parameters", "of": {"nucleus": "99Ru"}, "method": {"name": "r²SCAN", "program": "dft", "known_error": "In our tests its isomer shifts missed 11 measured ones by 0.06 mm/s on average, of a range of 1.9."}, "notes": ["The parameters are for atoms at rest. Velocities are for the γ ray of 89.4 keV. The coupling is eQVzz, for the excited level's tabulated quadrupole moment Q of +231 mb (Stone, IAEA, INDC(NDS)-0833, 2021).", "The hyperfine field rests on the calculated magnetic order, leaves out its orbital and dipolar parts, which can be as large, and isn't given as a value. In our tests on two oxides, with parallel spins, it was 0.9 and 2.9 times the measured one.", "The isomer shift is against Ru metal, from the density at the nucleus by a straight line that is fitted to the measured shifts of 11 sites. Four of those are complex ions, which we calculated in salts of our own choice. We haven't compared this nucleus's calculated couplings with measured ones.", "The gradients are those of the magnetic state, whose order, uneven filling of the orbitals or slight distortion can give a site a gradient or an asymmetry that the structure's symmetry forbids.", "The gradient at Ru depends on how its open d shell is filled, which spin–orbit coupling, left out here, can change. In our tests on four salts of Fe with nearly degenerate d orbitals, the splittings were mostly 1.6 to 3 times too large.", "The remaining notes are on the crystal's structure and ground state.", "Without a U, r²SCAN can turn an insulating oxide or halide with moments into a metal.", "r²SCAN can give a metal moments that are too large, or that the real one lacks, and can choose the wrong order."], "caution": "The crystal's structure or ground state is in some doubt; see the notes after the results.", "structure": {"cell": {"a": 5.193, "c": 5.308}, "sites": [["Sr", "1a", 0, 0, 0], ["Pd", "1d", "1/3", "2/3", 0.5], ["Ru", "1f", "2/3", "1/3", 0.5], ["O", "6l", 0.3824, 0.0092, 0.7015]], "relaxed_in": "r²SCAN", "starting_structure": "a calculated one from the Alexandria database"}, "values": {"sites": {"Ru": {"isomer_shift_mm_per_s": 0.27, "quadrupole_coupling_mm_per_s": 0.49, "Vzz_1e21_V_per_m2": 6.32, "asymmetry": 0.75, "Vzz_axis": "at 42° to its shortest bond (to O)", "contact_hyperfine_field_T": null}}}, "ground_state": {"method": "r²SCAN", "program": "dft", "energy_above_hull_meV_per_atom": 42, "magnetic_order": "ferromagnetic"}, "notes_on_the_results": {"notes": ["At Ru the calculation gives a contact hyperfine field of −33.3 T, counted as positive along the crystal's net spin moment.", "By Löwdin's projections, Ru's d orbitals hold 5.92 electrons, and dxy + dx²−y² − (dxz + dyz)/2 − dz² is +0.17, with z along the axis of Vzz. These counts move charge from anions to cations, so they compare only between sites with like neighbours, and to about 0.03 electron. A positive imbalance makes Vzz more positive, but uneven p orbitals, which aren't counted, often outweigh it.", "The remaining notes are on the crystal's structure and ground state.", "A distortion to a lower symmetry strains the crystal by up to 0.9% and shifts atoms by up to 0.03 Å, which is averaged out in the structure that is given.", "The ground state leaves out spin–orbit coupling, which is strong on Ru, and can change or remove the moments, and with them the order and any gap."]}, "run_times": {"this_property": ["r²SCAN single point with electric field gradients, 2 runs (9 atoms, spin-polarised): 2.2 min (1,536 k-points) and 2.5 min (3,328 k-points) on 16 vCPUs (AMD EPYC).", "r²SCAN single point (9 atoms, 720 k-points, spin-polarised): 50 s on 16 vCPUs (AMD EPYC).", "Together these used 88 vCPU-minutes."]}}